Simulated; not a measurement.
{"formula": "GaSnBrCl4", "space_group": "C2/m", "property": "electric field gradients and quadrupole couplings", "method": {"name": "r²SCAN+rVV10", "program": "dft", "known_error": "In our tests on 74 crystals, 83 quadrupole couplings of various elements lay typically 10% from the measured ones, and within 25% four times in five, though small ones can be far off."}, "notes": ["The gradients are for atoms at rest. Vzz is the tensor's principal value of largest size. A coupling is the size of eQVzz/h, for the isotope's tabulated quadrupole moment Q (Stone, IAEA, INDC(NDS)-0833, 2021). A site's number counts its element's sites in the structure's order.", "Spin–orbit coupling is left out, which can move the gradients at and beside Sn. In our tests it moved some heavy elements' by next to nothing, and Bi's in Bi₂Se₃ by over half.", "The remaining notes are on the crystal's structure and ground state.", "The gap of a halide in r²SCAN+rVV10 is typically 25 to 35% too narrow, by our tests."], "values": {"sites": {"Ga": {"Vzz_1e21_V_per_m2": 2.36, "asymmetry": 0.77, "isotope": "69Ga", "quadrupole_coupling_size_MHz": 9.77, "highest_NQR_line_MHz": 5.35}, "Sn": {"Vzz_1e21_V_per_m2": -12.8, "asymmetry": 0.76}, "Br": {"Vzz_1e21_V_per_m2": -21.4, "asymmetry": 0.55, "isotope": "79Br", "quadrupole_coupling_size_MHz": 160, "highest_NQR_line_MHz": 83.8}, "Cl1": {"Vzz_1e21_V_per_m2": 16.0, "asymmetry": 0.24, "Vzz_axis": "towards a neighbouring Ga", "isotope": "35Cl", "quadrupole_coupling_size_MHz": 31.7, "highest_NQR_line_MHz": 16.0}, "Cl2": {"Vzz_1e21_V_per_m2": 18.4, "asymmetry": 0.04, "Vzz_axis": "towards a neighbouring Ga", "isotope": "35Cl", "quadrupole_coupling_size_MHz": 36.4, "highest_NQR_line_MHz": 18.2}, "Cl3": {"Vzz_1e21_V_per_m2": 17.5, "asymmetry": 0.31, "Vzz_axis": "towards a neighbouring Ga", "isotope": "35Cl", "quadrupole_coupling_size_MHz": 34.6, "highest_NQR_line_MHz": 17.6}}}, "structure": {"cell": {"a": 11.614, "b": 9.043, "c": 9.533, "beta": 114.28}, "sites": [["Ga", "4i", 0.1396, 0, 0.3381], ["Sn", "4i", 0.438, 0, 0.7636], ["Br", "4i", 0.3316, 0, 0.9695], ["Cl", "4i", 0.1588, 0, 0.5761], ["Cl", "4i", 0.3315, 0, 0.3547], ["Cl", "8j", 0.0245, 0.1862, 0.2056]], "relaxed_in": "r²SCAN+rVV10", "starting_structure": "a calculated one from the Alexandria database"}, "ground_state": {"method": "r²SCAN+rVV10", "program": "dft", "energy_above_hull_meV_per_atom": 32, "magnetic_order": "none"}, "notes_on_the_results": {"notes": ["By Löwdin's projections, Cl1's p orbital along the axis of Vzz holds 1.62 electrons, and the two across it 1.88 each on average; Cl2's p orbital along the axis of Vzz holds 1.61 electrons, and the two across it 1.91 each on average; Cl3's p orbital along the axis of Vzz holds 1.60 electrons, and the two across it 1.89 each on average. These counts move charge from anions to cations, so they compare only between sites with like neighbours, and to about 0.03 electron. In our tests such counts followed large changes of a gradient, but not always those of about 10%."]}, "run_times": {"this_property": ["r²SCAN+rVV10 single point with electric field gradients (14 atoms, 100 k-points): 15 s on 16 vCPUs (Intel Xeon).", "r²SCAN+rVV10 single point (14 atoms, 100 k-points): 10 s on 16 vCPUs (AMD EPYC).", "Together these used 6.7 vCPU-minutes."]}}